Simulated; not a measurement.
{"formula": "CaMg3Si4O12", "space_group": "C2", "property": "spin–orbit splittings at the band edges", "method": {"name": "r²SCAN with spin–orbit coupling", "program": "dft", "known_error": "In our tests on 11 semiconductors with no atom heavier than tellurium, r²SCAN's split-off energies were typically 5% under the measured ones (in Carrier and Wei, arXiv:cond-mat/0403409), while its gaps are usually too narrow, and its spin splittings have had only one test against measurement (Sakano et al., arXiv:1205.3005)."}, "notes": ["The bands, and so the gap, were made self-consistent with spin–orbit coupling, with no atom moved.", "Coordinates of k are in the reciprocal axes of the conventional cell.", "The remaining notes are on the crystal's structure and ground state.", "The gap in r²SCAN is typically 20 to 30% too narrow, by our tests."], "values": {"r²SCAN_gap_without_the_coupling_eV": 5.67, "r²SCAN_gap_with_the_coupling_eV": 5.67, "valence_top_at": "near k = (0, 0.42, 0)", "conduction_bottom_at": "Γ", "valence_spin_splitting_meV": 2, "conduction_spin_splitting_meV": 0, "conduction_spin_splitting_coefficient_α_eV_Å": "under 0.05"}, "structure": {"cell": {"a": 9.721, "b": 8.889, "c": 5.247, "beta": 107.2}, "sites": [["Ca", "2a", 0, 0.0005, 0], ["Mg", "2a", 0, 0.6086, 0], ["Mg", "2b", 0, 0.447, 0.5], ["Mg", "2b", 0, 0.7966, 0.5], ["Si", "4c", 0.2068, 0.2908, 1.0033], ["Si", "4c", 0.2103, 0.1064, 0.5109], ["O", "4c", 0.1157, 0.6105, 0.3944], ["O", "4c", 0.1199, 0.7896, 0.8969], ["O", "4c", 0.1231, 0.4432, 0.8887], ["O", "4c", 0.1388, 0.9467, 0.4226], ["O", "4c", 0.1476, 0.2179, 0.2443], ["O", "4c", 0.1495, 0.1699, 0.7521]], "relaxed_in": "r²SCAN", "starting_structure": "a calculated one from the Materials Project"}, "ground_state": {"method": "r²SCAN", "program": "dft", "energy_above_hull_meV_per_atom": 16, "magnetic_order": "none"}, "notes_on_the_results": {"notes": ["Without the coupling, neither edge is a threefold level that lies clear of the other bands, so no split-off energy is given.", "Spins at the valence edge: the band's two branches lie 1.6 meV apart. The edge is a valley away from the k-points at which time reversal makes them meet, so it has no linear coefficient.", "Spins at the conduction edge: the band's two branches lie within 1 meV of each other. Near Γ they have no splitting that is linear in k, or one with a coefficient under 0.05 eV Å."]}, "run_times": {"this_property": ["r²SCAN+SOC single point with band energies (20 atoms, 45 k-points, with a search for the band edges over many further k-points): 46 s on 16 vCPUs (AMD EPYC)."]}}